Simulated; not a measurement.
{"formula": "SrPtGe", "space_group": "P2_13", "property": "phonon-limited electrical resistivity", "method": {"name": "Harmonic phonons and their coupling to the electrons by linear response in r²SCAN, without spin–orbit coupling, and then the Boltzmann equation, whose result our own script scales to the converged plasma energy", "program": "dft", "known_error": "In our tests it gave 0.35 to 1.6 times the measured resistivities of 37 compounds, and typically 0.85 times."}, "notes": ["The mesh of phonons stands for a supercell 11 Å wide. The electrons' smearing of 0.4 eV, with which the phonons were calculated, can hide a weak charge-density wave. For the sums over the Fermi surface, the phonons and their coupling were interpolated onto a much denser mesh.", "The wire is a square one along an edge of the cubic cell, whose walls scatter every electron diffusely. Wires in other directions may differ: in our two tests on cubic metals, they gave up to 7% more in NiAl, and about twice as much in ReO₃.", "Spin–orbit coupling is left out, which may matter with Pt.", "In our tests on 20 superconductors, λ in r²SCAN was typically 1.5 times the value inferred from experiment."], "caution": "Some of these results are doubtful; see the notes after them.", "structure": {"cell": {"a": 6.627}, "sites": [["Sr", "4a", 0.1176, 0.1176, 0.1176], ["Pt", "4a", 0.8336, 0.8336, 0.8336], ["Ge", "4a", 0.4156, 0.4156, 0.4156]], "relaxed_in": "r²SCAN", "starting_structure": "a calculated one from the Materials Project"}, "values": {"resistivity_300K_microohm_cm": 29, "resistivity_rise_300K_percent_per_K": 0.35, "resistivity_77K_microohm_cm": 5.6, "resistivity_of_8nm_wire_along_best_of_three_axes_300K_microohm_cm": 65, "current_weighted_mean_free_path_300K_nm": 15, "drude_lifetime_300K_fs": 23, "electronic_thermal_conductivity_by_wiedemann_franz_300K_W_per_m_K": 25, "plasma_energy_eV": 2.7, "root_mean_square_fermi_speed_1e6_m_per_s": 0.61, "states_of_both_spins_at_fermi_level_per_eV_per_atom": 0.18, "electron_phonon_coupling_lambda": 0.2, "transport_electron_phonon_coupling": 0.18, "phonon_energy_below_which_half_of_the_transport_coupling_lies_meV": 12, "phonon_energy_below_which_half_of_the_resistivity_at_77K_lies_meV": 9.7}, "ground_state": {"method": "r²SCAN", "program": "dft", "energy_above_hull_meV_per_atom": 0, "magnetic_order": "none"}, "notes_on_the_results": {"notes": ["In μΩ cm, the resistivity is 1207 times the transport coupling, λ_tr, over the square of the plasma energy in eV, times 0.97 for how fully 300 K excites the phonons, and times 1.00 for the rest: the current favours the states that scatter least, and the bands change within kT of the Fermi level. The rise with temperature and the value at 77 K are by Ziman's formula, which at 77 K lay 10 to 80% above the full Boltzmann equation in our tests.", "The mean free path isn't scaled to the converged plasma energy, and its convergence with the mesh for the Fermi surface wasn't checked. With an eighth of the points on the mesh for the Fermi surface, the resistivity comes out within 1%, and the wire's differs by under 1%. The full mesh's density of states is within 3% of the converged one. The phonons' own mesh wasn't refined. At q = (0.5, 0, 0) and q = (0.5, 0.5, 0.5) in the reciprocal axes of the cell that is given, where a distortion would double the primitive cell, the phonons are merely interpolated, so an instability there could be missed."]}, "run_times": {"this_property": ["r²SCAN single point, 2 runs (12 atoms): 8 s (32 k-points) and 31 s (432 k-points) on 4 vCPUs (AMD EPYC).", "r²SCAN relaxation (12 atoms, 128 k-points, 2 steps): 6 s on 16 vCPUs (AMD EPYC).", "r²SCAN DFPT electron–phonon coupling with its ground state, Boltzmann resistivity and Eliashberg equations (12 atoms, 108 k-points, 4-point q-mesh, 2,048-point fine k- and q-mesh): 33 min on 60 vCPUs (Intel Xeon).", "Together these used 33 vCPU-hours."]}}